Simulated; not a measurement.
{"stack": "Si₃N₄ on the polar faces of Al₀.₂₅Ga₀.₇₅N", "model": "The clean cell has 292 atoms and is 11.5 × 11.5 Å in the plane. It repeats 12 Å of Al₀.₂₅Ga₀.₇₅N and 11 Å of amorphous Si₃N₄, with no vacuum. In the plane the Al₀.₂₅Ga₀.₇₅N has r²SCAN's lattice constant of GaN (a = 3.184 Å). About a quarter of each plane's cations are Al, at random, but its band edges are an ordered alloy's. The film is one small network of about 3.0 g/cm³, which stands in for the glass. 10% of its atoms are H, which its band edges and permittivity leave out. Interface 1 has ten Ga–N and three Al–N bonds to the film. Interface 2 has seven N–Si bonds to the film, with three threefold N atoms left unbonded to it. Both faces' bonding was chosen by counting electrons, to fill every bond and to offset the crystal's polarisation. In r²SCAN the highest filled level, which lies mostly on N in the film, is 0.5 eV over the channel's valence edge. The cell has one twofold N atom, five fourfold N atoms and one fivefold Si atom. The cell has the bonds of a model of Si₃N₄ on the polar faces of GaN. That is one of 48 networks that were annealed by switching bonds under a model of springs, with 21 H atoms on chosen sorts of site. The learned potential PET-MAD relaxed the lowest, and r²SCAN chose among eight for a low energy, a clean gap, a small field in the channel and a usual density. The cell was aged until 47 anneals and pushes with PET-MAD proposed nothing that r²SCAN put 0.01 eV lower. r²SCAN then relaxed its atoms and its period. A real interface has many local structures, and this is only one.", "method": "Plane-wave PAW DFT, with waves that fade out about a cutoff of 510 eV and end at 561, the one k-point (¼, ¼, ¼) and 0.01 eV of Gaussian smearing. The meta-GGA r²SCAN and the screened hybrid HSE06 each relaxed all the atoms, at a fixed lattice. A layer's band edges are calculated apart, in the same functional on a k-mesh, and lined up by the potential at its inner atoms. They are the bulk material's, and lack a thin layer's confinement, though a monolayer's are those of the lone sheet. A crystal's have r²SCAN's shift from spin–orbit coupling, which nothing else has, and a glass's lie in the tails of its bands. The edges of Al₀.₂₅Ga₀.₇₅N are its own crystal's, with the stack's lattice, over the whole zone and with r²SCAN's shift from spin–orbit coupling. The edges of amorphous Si₃N₄ are the mean highest filled and lowest empty levels of 6 bulk cells of about 110 atoms, less any on an atom that lacks a bond. They lie in its bands' tails, lack spin–orbit coupling, and in HSE06 scatter by 0.19 and 0.12 eV. Learned potentials quenched those cells, which were picked from more for a low energy and a wide gap, and DFT relaxed them.", "known_errors": "Against 36 measured valence offsets at insulators, HSE06 was 0.73 eV off on average (36% of their size), mostly too low. That missed our marks, but beat predicting no change between like cases. Against 21 measured barriers for electrons, counted from either edge of the channel, HSE06 was 0.62 eV off on average (19% of their size). That missed our marks, but beat predicting no change between like cases. Laboratories differ by over 1 eV on several of these pairs, and many samples have an interlayer that these stacks lack. This stack's HSE06 barrier for holes from Al₀.₂₅Ga₀.₇₅N into amorphous Si₃N₄, at its (0001) face, is 0.83 eV (19% of the latter layer's calculated gap) under one laboratory's measurement. This stack's HSE06 barrier for electrons from Al₀.₂₅Ga₀.₇₅N into amorphous Si₃N₄, at its (0001) face, is 0.70 eV (94%) over one laboratory's measurement. At the nitride's K centre (a dangling bond on Si with three N behind it), HSE06 had the neutral's spin on that Si, as measured, at 6 of 6 sites, and the measured negative U at 2 of 6 sites (with no value at 1). The mean of its two levels was 1.22 eV too low (27% of the gap). This is no independent check. So small an interface with a glass has a dipole of its own: over the unstrained models of SiO₂ on Si(001), HSE06's barrier for holes runs from 3.4 to 4.1 eV, a range of 18%. G₀W₀'s edges aren't shown to be better than the hybrids'. It has no vertex terms or vibrations, its gap of Si is 1.41 eV, or 26% over the 1.12 measured at room temperature, and a start from r²SCAN made seven crystals' gaps 6 to 15% narrower.", "band_offsets": [{"at": "interface 1, the metal face, (0001), of Al₀.₂₅Ga₀.₇₅N under Si₃N₄", "from": "Al₀.₂₅Ga₀.₇₅N", "into": "amorphous Si₃N₄", "barrier for holes, eV": {"HSE06": -0.73, "HISS": -0.66, "TASK": -0.82, "r²SCAN": -0.79}, "barrier for electrons, eV": {"HSE06": 1.45, "HISS": 1.33, "TASK": 1.65, "r²SCAN": 1.44}}, {"at": "interface 2, the N face, (000-1), of Al₀.₂₅Ga₀.₇₅N under Si₃N₄", "from": "Al₀.₂₅Ga₀.₇₅N", "into": "amorphous Si₃N₄", "barrier for holes, eV": {"HSE06": -0.5, "HISS": -0.45, "TASK": -0.58, "r²SCAN": -0.58}, "barrier for electrons, eV": {"HSE06": 1.22, "HISS": 1.12, "TASK": 1.41, "r²SCAN": 1.23}}], "layers": [{"material": "Al₀.₂₅Ga₀.₇₅N", "heights_angstrom": [0.0, 12.3], "bulk_gap_eV": {"HSE06": 3.72, "HISS": 4.6, "TASK": 3.68, "r²SCAN": 2.9}, "the edges' shifts by G₀W₀ from HSE06, in the bulk crystal, eV": {"valence": -0.83, "conduction": -0.07}, "HSE06's slope of an electron's energy along z, eV/nm, by a fit that is drawn towards zero where the sites scatter": 0.17}, {"material": "amorphous Si₃N₄", "heights_angstrom": [12.3, 23.8], "bulk_gap_eV": {"HSE06": 4.44, "HISS": 5.27, "TASK": 4.51, "r²SCAN": 3.55}, "HSE06's slope of an electron's energy along z, eV/nm, by a fit that is drawn towards zero where the sites scatter": -0.38}], "this_cell's_own_gap_at_its_k_point_eV": {"HSE06": 3.89, "HISS": 4.76, "TASK": 3.74, "r²SCAN": 2.99}, "structure_in_HSE06": {"lattice_angstrom": [[11.479, 0.0, 0.0], [-0.441, 11.47, 0.0], [-0.3, -0.207, 23.784]], "symbols": ["N", "N", "N", "N", "N", "N", "N", "N", "N", "N", "N", "N", "N", "N", "N", "Al", "Ga", "Ga", "Ga", "Ga", "Ga", "Al", "Al", "Ga", "Ga", "Ga", "Ga", "Ga", "Ga", "Al", "N", "N", "N", "N", "N", "N", "N", "N", "N", "N", "N", "N", "N", "N", "N", "Ga", "Ga", "Ga", "Ga", "Al", "Al", "Ga", "Al", "Ga", "Ga", "Al", "Ga", "Ga", "Ga", "Ga", "N", "N", "N", "N", "N", "N", "N", "N", "N", "N", "N", "N", "N", "N", "N", "Ga", "Ga", "Ga", "Al", "Ga", "Al", "Ga", "Ga", "Al", "Ga", "Ga", "Ga", "Al", "Ga", "Ga", "N", "N", "N", "N", "N", "N", "N", "N", "N", "N", "N", "N", "N", "N", "N", "Al", "Ga", "Ga", "Al", "Ga", "Ga", "Ga", "Al", "Ga", "Ga", "Al", "Ga", "Ga", "Ga", "Ga", "N", "N", "N", "N", "N", "N", "N", "N", "N", "N", "N", "N", "N", "N", "N", "Al", "Ga", "Ga", "Ga", "Ga", "Al", "Ga", "Ga", "Al", "Al", "Ga", "Ga", "Ga", "Ga", "Ga", "N", "H", "N", "H", "N", "H", "N", "H", "H", "H", "H", "H", "H", "H", "Si", "H", "Si", "H", "N", "H", "N", "H", "N", "H", "N", "H", "N", "H", "N", "H", "N", "H", "N", "H", "N", "H", "Si", "Si", "Si", "Si", "Si", "Si", "Si", "Si", "Si", "Si", "Si", "Si", "Si", "Si", "Si", "Si", "Si", "Si", "Si", "Si", "Si", "Si", "Si", "Si", "Si", "Si", "Si", "Si", "Si", "Si", "Si", "Si", "Si", "Si", "Si", "Si", "Si", "Si", "Si", "Si", "Si", "Si", "Si", "Si", "Si", "Si", "Si", "Si", "N", "N", "N", "N", "N", "N", "N", "N", "N", "N", "N", "N", "N", "N", "N", "N", "N", "N", "N", "N", "N", "N", "N", "N", "N", "N", "N", "N", "N", "N", "N", "N", "N", "N", "N", "N", "N", "N", "N", "N", "N", "N", "N", "N", "N", "N", "N", "N", "N", "N", "N", "N", "N", "N", "N", "N", "N", "N"], "positions_angstrom": [[1.64, 0.42, 0.96], [0.75, 3.52, 0.83], [0.04, 6.63, 0.53], [3.83, 2.72, 0.83], [3.1, 5.81, 0.96], [2.12, 8.9, 0.84], [6.99, 1.98, 0.8], [6.09, 5.03, 0.76], [10.2, 1.2, 0.47], [9.17, 4.41, 0.68], [5.24, 8.04, 0.91], [4.31, 11.08, 0.77], [8.31, 7.37, 0.92], [7.47, 10.42, 1.01], [10.56, 9.68, 0.83], [0.41, 1.68, 1.35], [3.36, 0.89, 1.43], [2.58, 4.1, 1.46], [6.54, 0.28, 1.42], [5.69, 3.19, 1.4], [1.79, 7.05, 1.37], [0.84, 10.19, 1.42], [4.76, 6.27, 1.45], [3.9, 9.33, 1.49], [8.74, 2.5, 1.24], [7.83, 5.57, 1.44], [6.99, 8.63, 1.54], [10.95, 4.87, 1.39], [10.14, 7.86, 1.33], [9.25, 10.97, 1.32], [0.36, 1.76, 3.27], [3.49, 0.96, 3.38], [2.58, 4.06, 3.4], [6.53, 0.21, 3.37], [5.66, 3.32, 3.35], [1.73, 7.11, 3.37], [0.86, 10.08, 3.33], [4.83, 6.33, 3.37], [3.9, 9.32, 3.42], [8.79, 2.52, 3.25], [7.83, 5.55, 3.36], [6.95, 8.61, 3.45], [10.96, 4.85, 3.31], [10.1, 7.84, 3.29], [9.23, 10.94, 3.24], [1.69, 0.45, 3.91], [0.8, 3.52, 3.96], [-0.03, 6.61, 3.99], [3.9, 2.76, 3.99], [3.04, 5.83, 3.92], [2.14, 8.85, 4.0], [7.0, 2.01, 3.93], [6.09, 5.06, 3.97], [10.1, 1.24, 3.94], [9.2, 4.29, 3.95], [5.22, 8.08, 4.01], [4.34, 11.14, 4.03], [8.33, 7.34, 3.98], [7.45, 10.44, 3.97], [10.55, 9.65, 3.93], [1.69, 0.46, 5.89], [0.77, 3.54, 5.92], [-0.03, 6.56, 5.94], [3.9, 2.75, 5.93], [3.0, 5.84, 5.85], [2.16, 8.85, 5.9], [6.99, 1.96, 5.9], [6.11, 5.04, 5.86], [10.1, 1.23, 5.89], [9.25, 4.3, 5.9], [5.19, 8.13, 5.89], [4.37, 11.13, 5.98], [8.34, 7.36, 5.91], [7.42, 10.45, 5.92], [10.54, 9.65, 5.88], [0.39, 1.74, 6.55], [3.45, 0.96, 6.56], [2.57, 4.05, 6.52], [6.55, 0.21, 6.53], [5.67, 3.26, 6.53], [1.72, 7.09, 6.49], [0.83, 10.15, 6.55], [4.77, 6.32, 6.51], [3.89, 9.36, 6.52], [8.76, 2.5, 6.51], [7.87, 5.56, 6.5], [6.98, 8.64, 6.5], [10.98, 4.8, 6.52], [10.11, 7.87, 6.53], [9.21, 10.92, 6.54], [0.42, 1.7, 8.53], [3.42, 1.0, 8.52], [2.61, 4.01, 8.48], [6.54, 0.21, 8.43], [5.63, 3.28, 8.49], [1.73, 7.09, 8.38], [0.85, 10.19, 8.52], [4.83, 6.31, 8.47], [3.92, 9.33, 8.41], [8.76, 2.5, 8.45], [7.83, 5.55, 8.43], [6.95, 8.62, 8.45], [10.99, 4.79, 8.42], [10.11, 7.91, 8.47], [9.21, 10.91, 8.49], [1.72, 0.45, 9.16], [0.84, 3.51, 9.13], [-0.04, 6.6, 9.02], [3.9, 2.76, 9.1], [3.02, 5.81, 9.09], [2.15, 8.86, 9.11], [6.98, 2.0, 9.09], [6.11, 5.03, 9.05], [10.09, 1.23, 9.11], [9.2, 4.31, 9.03], [5.22, 8.09, 9.03], [4.31, 11.13, 9.06], [8.31, 7.36, 9.02], [7.43, 10.41, 9.08], [10.56, 9.69, 9.19], [1.69, 0.45, 11.09], [0.82, 3.5, 11.13], [-0.02, 6.64, 10.95], [3.9, 2.76, 11.0], [2.96, 5.84, 11.04], [2.18, 8.8, 11.08], [7.04, 1.98, 11.06], [6.13, 5.0, 10.94], [10.07, 1.29, 11.05], [9.19, 4.31, 10.95], [5.21, 8.08, 10.92], [4.27, 11.04, 11.0], [8.34, 7.38, 10.92], [7.43, 10.41, 11.05], [10.56, 9.75, 11.21], [0.35, 1.71, 11.64], [3.47, 0.96, 11.7], [2.6, 4.06, 11.78], [6.46, 0.17, 11.59], [5.67, 3.23, 11.63], [1.67, 7.07, 11.67], [0.94, 10.12, 11.86], [4.78, 6.27, 11.56], [3.93, 9.26, 11.6], [8.79, 2.58, 11.58], [7.86, 5.62, 11.58], [6.98, 8.59, 11.56], [10.97, 4.86, 11.52], [10.1, 7.9, 11.6], [9.13, 11.03, 11.75], [10.8, 5.2, 13.45], [-0.02, 4.53, 13.88], [4.05, 8.69, 13.55], [4.26, 9.62, 13.94], [9.02, 0.0, 13.81], [9.32, 10.98, 14.36], [5.57, 3.14, 13.73], [6.54, 3.39, 13.95], [0.24, 1.51, 13.22], [3.71, 1.12, 13.29], [7.3, 10.32, 0.02], [10.52, 9.67, -0.2], [5.27, 8.09, -0.1], [2.19, 8.89, -0.18], [7.93, 6.0, 18.65], [6.81, 6.06, 17.7], [5.76, 4.75, 22.79], [5.46, 6.14, 22.39], [9.2, 4.32, 15.6], [9.04, 5.11, 16.2], [-0.03, 9.89, 20.44], [-0.39, 10.71, 20.95], [8.2, 8.74, 22.18], [8.25, 7.54, -0.09], [0.69, 7.37, 21.4], [0.15, 8.22, 21.35], [5.69, 2.37, 17.58], [6.41, 2.06, 16.93], [9.65, 2.21, 18.98], [8.74, 2.15, 18.53], [2.59, 1.36, 17.79], [2.03, 0.63, 18.19], [8.37, 0.28, 22.02], [7.57, 0.83, 22.34], [0.55, 3.39, 15.01], [0.45, 2.65, 14.31], [1.13, 1.6, 20.91], [3.42, 2.41, 22.89], [7.1, 4.06, 20.29], [1.12, 4.66, 20.47], [4.53, 3.35, 16.84], [0.37, 3.35, 22.89], [2.17, 3.91, 15.12], [-0.1, 0.81, 16.14], [4.89, 3.37, 20.61], [4.05, 10.83, 22.8], [-0.37, 10.2, 17.15], [8.39, 7.41, 14.01], [10.62, 3.46, 16.02], [5.48, 7.61, 14.04], [5.61, 1.35, 14.45], [7.03, 8.59, 16.29], [3.02, 1.19, 16.14], [7.26, 10.09, 21.77], [2.51, 9.16, 17.44], [0.49, 5.75, 17.0], [10.1, 9.3, 19.49], [9.15, 4.56, 13.93], [-0.17, 6.24, 22.49], [10.06, 3.9, 18.91], [-0.22, 6.84, 14.11], [6.5, 8.13, 19.57], [4.37, 7.93, 16.75], [4.55, 4.65, 14.22], [6.96, 11.19, 14.49], [1.72, 10.07, 20.42], [5.27, 10.87, 16.78], [2.38, 8.35, 14.31], [8.96, 4.41, 22.69], [3.77, 0.74, 20.65], [9.81, 1.26, 22.38], [4.78, 9.75, 20.65], [5.9, 1.29, 19.01], [1.6, 7.27, 19.79], [9.8, 7.58, 16.75], [10.36, 0.69, 19.27], [4.27, 6.28, 19.67], [7.36, 10.37, 18.73], [0.9, 10.61, 15.11], [8.69, 7.38, 21.32], [8.84, 1.73, 14.57], [2.67, 2.74, 18.8], [10.57, 6.52, 19.23], [3.43, 5.4, 17.06], [6.4, 2.49, 20.22], [4.7, 4.84, 15.95], [6.64, 9.76, 20.17], [6.97, 8.27, 13.45], [4.05, 6.71, 17.95], [1.57, 9.83, 13.81], [4.66, 0.48, 15.77], [10.67, 10.65, 15.53], [8.08, 5.76, 13.5], [10.11, 3.04, 22.38], [0.6, 6.75, 18.44], [9.54, 6.03, 22.21], [7.08, 8.77, 18.0], [7.35, 4.33, 22.03], [4.07, 0.94, 22.33], [3.81, 2.3, 19.98], [10.99, 0.94, 21.0], [7.5, 6.87, 20.1], [9.99, 7.81, 13.49], [0.77, 4.83, 22.18], [10.29, 8.92, 17.79], [3.14, 9.89, 21.52], [8.35, 4.43, 19.2], [1.3, 3.04, 19.83], [4.51, 3.65, 22.27], [9.89, 7.78, 20.17], [2.95, 4.28, 13.66], [8.46, 7.85, 15.71], [5.53, 10.15, 22.25], [11.06, 4.22, 17.47], [2.11, 8.85, 19.18], [8.94, 2.94, 13.38], [4.24, 9.58, 17.38], [4.98, -0.06, 19.81], [2.8, 8.05, 16.0], [6.84, 0.13, 18.03], [4.89, 7.93, 20.12], [6.1, 0.02, 13.43], [5.42, 4.91, 20.03], [1.67, 2.3, 22.39], [-0.39, 6.79, 15.87], [1.39, 7.16, 13.55], [-0.15, 0.32, 17.86], [7.26, 1.39, 15.15], [10.93, 4.98, 19.93], [10.1, 1.84, 15.77], [3.37, 2.75, 15.71], [8.97, 10.68, 19.35], [3.49, 4.01, 18.06], [5.68, 7.66, 15.75], [1.28, 10.02, 16.75], [1.94, 5.26, 16.25], [9.4, 6.43, 17.94], [2.56, 5.87, 20.13], [6.59, 10.18, 15.79], [5.01, 6.1, 13.45], [1.53, 0.81, 15.38], [2.14, 0.32, 20.36]]}, "run_times": ["r²SCAN relaxation (292 atoms): 58 s on 16 vCPUs (AMD EPYC).", "r²SCAN single point with a search for lower states in the DFT code (292 atoms): 137 s on 16 vCPUs (AMD EPYC).", "HSE06 relaxation (292 atoms): 342 s on 16 vCPUs (AMD EPYC).", "HSE06 single point with a search for lower states in the DFT code (292 atoms): 37 s on one H200.", "HISS single point with a search for lower states in the DFT code (292 atoms): 59 s on one H200.", "TASK single point with a search for lower states in the DFT code (292 atoms): 134 s on 16 vCPUs (AMD EPYC)."]}